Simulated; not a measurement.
{"formula": "BN", "space_group": "P6_3/mmc", "property": "point defect", "of": {"defect": "Cl on N's site"}, "method": {"name": "HSE06 supercell at one k-point, with the atoms relaxed from where r²SCAN+rVV10 left them after a search in PBEsol, and corrected for its size", "program": "VASP 6.6.1, with our DFT code for the band gap and the permittivities, and pydefect 0.10.1 for the correction", "known_error": "This sort of defect wasn't checked systematically, but donors' levels deeper than 0.1 eV were 0.3 eV from measured ones on average, and anion vacancies' 0.5 eV; those tests had no relaxation in the hybrid. This method failed a later check on impurities of many sorts, though it would have passed without the cases in Ge. It missed 11 of 52 measured levels, and we allowed at most a fifth. With each missed one put at a band edge, it was off by 17% of the gap on average, and a guess of mid-gap by 24%. That leaves out 54 more, which it hadn't settled or hadn't been run for. Of the 33 in hosts other than Ge it missed 2, and was off by 9%, against that guess's 24%."}, "notes": ["Charges from +2 to −2 were calculated, in a supercell of 96 atoms whose images lie 9.9 Å apart. There, at one mean-value k-point, away from Γ, VASP relaxed 14 defect structures with PBEsol, and then, with r²SCAN+rVV10, the best at each charge that the defect held. A relaxation stops, often at its first step in the second functional, once it is predicted to gain under 4 meV more in the first or 8 meV in the second, and that gain is counted. One that runs out of steps may have up to 50 meV left. The size correction (after Kumagai and Oba) uses a static permittivity of 3.2 to 6.3 by axis.", "Only the nearest neighbours are listed, so longer bonds may be left out.", "The remaining notes are on the crystal's structure and ground state.", "The gap in r²SCAN+rVV10 is typically 20 to 30% too narrow, by our tests."], "caution": "Some of these results are doubtful; see the notes after them.", "values": {"stable_charges": null, "transition_levels": null}, "structure": {"cell": {"a": 2.501, "c": 6.526}, "sites": [["B", "2c", "1/3", "2/3", 0.25], ["N", "2d", "1/3", "2/3", 0.75]], "relaxed_in": "r²SCAN+rVV10", "starting_structure": "a measured one from the Crystallography Open Database"}, "ground_state": {"method": "r²SCAN+rVV10", "program": "our DFT code", "energy_above_hull_meV_per_atom": 0, "magnetic_order": "none"}, "notes_on_the_results": {"notes": ["The defect's levels aren't settled, since at a charge of −2 the whole cell rearranged. Started from the same rearrangement, the perfect supercell gains nothing that matters in PBEsol, so the rearrangement is the defect's own, and reaches too far for this cell. The study goes on without counting those runs of the defect, so none of the numbers below is settled. That leaves no calculated state at a charge of −2, though one there may be stable. It may lie far lower, so any formation energy below may be far too high, and any charge beyond those that were calculated is a guess.", "VASP then relaxed the perfect cell and five of the defect's structures in HSE06, on the same lattice but without dispersion forces. The perfect cell's atoms hardly moved. The valence-band top is the perfect cell's highest level, moved by r²SCAN's step from its k-point to the true top, and the gap of 5.5 eV is HSE06's by our DFT code.", "As the Fermi level rises through the gap, the defect's charge goes from +2 to +1, then 0, then −1. (+2/+1) lies 2.19 eV above the valence-band top and 3.33 eV below the conduction-band bottom. (+1/0) lies 2.29 eV above the valence-band top and 3.23 eV below the conduction-band bottom. (0/−1) lies 5.12 eV above the valence-band top and 0.40 eV below the conduction-band bottom.", "Counting from the valence-band top, the study from r²SCAN+rVV10's energies, in the same gap, has (+2/0) at 2.12 eV; (0/−1) at 4.96 eV.", "At a charge of +2, it has 3 B at 1.86 Å, where N had 3 B at 1.44 Å, and lies 0.8 Å off the site. At a charge of +1, with one unpaired electron and 63% of the atoms' spin on one B, it has 3 B at 1.85 to 2.24 Å, where N had 3 B at 1.44 Å, and lies 1.0 Å off the site. At a charge of 0, it has 1 B at 1.81 Å, where N had 3 B at 1.44 Å (of which 2 B are now 2.33 Å away), and lies 1.4 Å off the site. At a charge of −1, with one unpaired electron and 66% of the atoms' spin on three B, it has 1 B at 1.77 Å, where N had 3 B at 1.44 Å (of which 2 B are now 2.65 Å away), and lies 1.8 Å off the site.", "The defect's own relaxation in HSE06 gained 0.01 eV at +2, 0.18 eV at +1, 0.03 eV at 0 and 0.05 eV at −1.", "At a charge of +1 the defect can capture an electron from the conduction-band bottom, which frees 3.23 eV. Its luminescence isn't settled, since its levels aren't, so these numbers are only for information. The atoms then move, by 4.1 amu^½ Å in mass-weighted distance, and give 1.58 eV to phonons, so the emission peaks at 1.65 eV. Of that relaxation, 0.13 eV is the correction for the cell's size, mostly for the ions' polarisation beyond it. The motion and its forces are only those within the cell. By the forces that set off that motion, the phonons' mean energy is 59 meV, and so the Huang–Rhys factor is 27. That makes the band 0.72 eV wide at half its height in the cold, and 0.80 eV at 300 K. The two states' parabolas cross 0.43 eV up, which is the classical barrier to capture without light. Any error in HSE06's gap passes into these energies.", "At a charge of 0 and −2 at least one starting structure didn't settle, or rearranged the whole cell, and is left out.", "These further numbers aren't settled. A state at a charge of −2 isn't counted, since the whole cell rearranged before the hybrid's own relaxation. If it is counted, then by HSE06's own states, at +2, +1, 0, −1 and −2, (0/−2) lies 0.76 eV below the conduction-band bottom.", "No functional gave this defect settled charges or levels, so there are none to compare."]}, "run_times": {"this_property": ["Our DFT code, r²SCAN single point, 2 runs (4 atoms): 3 s (324 k-points) and 7 s (1,350 k-points) on 4 vCPUs.", "Our DFT code, r²SCAN single point with band energies, 4 runs (4 atoms): from 2 s (720 k-points, bands at 4 k-points) to 4 s (324 k-points, bands at 140 k-points) on 4 vCPUs, summing to 12 s.", "Our DFT code, HSE06 single point with band energies (4 atoms, 192 k-points, bands at 6 k-points): 12 s on 16 vCPUs (AMD EPYC).", "Our DFT code, r²SCAN DFPT Γ-point phonons, permittivity and Born charges with their ground state (4 atoms, 324 k-points, further k-points of its own for the field's response): 8 s on 4 vCPUs (Intel Xeon 6975P-C).", "pydefect, finite-size charge corrections, 20 runs: 2 to 4 s each on 4 vCPUs, summing to 45 s.", "Its runs, timed or not, include those on the perfect crystal, and the semilocal search for the defect's structures."]}}